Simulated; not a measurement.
{"formula": "Sr(BF4)2", "space_group": "C2/m", "property": "orbital make-up of the electronic states", "method": {"name": "r²SCAN, with Löwdin's projections of the states", "program": "our DFT code", "known_error": "In our tests on 61 crystals, our DFT code and VASP agreed within 0.05 eV on a centre and 1 point on a share nine times in ten, but another choice of orbitals often changes a share by 10 to 60% of itself, and typically moves a centre by 0.1 eV, or by 0.3 for an early metal's d and 0.7 for a metal's p."}, "notes": ["Our DFT code projects the states on free atoms' orbitals, made orthogonal by Löwdin's method, and our own script averages over energy, so counts and shares are approximate.", "A shell's centre is the mean energy of the middle 80% of its filled states, over all its element's atoms, and its marks are the means around their 10% and 90% points. Its count includes its share of the bonds, so a formally empty shell has one too.", "What a shell has below the lowest energy that is counted, as in the 2s bands of N, O and F, is left out, so its count can be short.", "Energies are from the valence-band top, and states are counted down to −12 eV. A shell may have gaps between its marks, so its centre is a mean and needn't be a level. Weight in a distant band can pull a mark far out, and the centre too.", "The shares of the highest filled and the lowest empty state are means over any states that are degenerate with them. Those within 0.3 eV can differ, since a flatter band nearby can outweigh that state.", "The empty d shell of Sr is projected on for the shares, and not for the counts.", "The d shell of Sr is wide enough to take in part of the neighbours' states, so its weight in the filled states can be too high.", "The remaining notes are on the crystal's structure and ground state.", "The gap of a halide in r²SCAN is typically 25 to 35% too narrow, by our tests."], "caution": "Some of these results are doubtful; see the notes after them.", "structure": {"cell": {"a": 11.887, "b": 4.893, "c": 4.644, "beta": 111.22}, "sites": [["Sr", "2a", 0, 0, 0], ["B", "4i", 0.3468, 0, 0.3965], ["F", "4i", 0.2219, 0, 0.3138], ["F", "4i", 0.4026, 0, 0.7223], ["F", "8j", 0.1165, 0.2657, 0.7176]], "relaxed_in": "r²SCAN", "starting_structure": "a calculated one from the Alexandria database"}, "values": {"filled_shells": {"B 2p": {"electrons_per_atom": 0.8, "centre_eV": -4.23, "lower_mark_eV": -4.6, "upper_mark_eV": -3.3}, "F 2p": {"electrons_per_atom": 5.6, "centre_eV": -1.93, "lower_mark_eV": -4.9, "upper_mark_eV": -0.2}}, "shares_within_0.3_eV_of_the_valence_band_top_percent": {"F 2p": 99}, "shares_within_0.3_eV_of_the_conduction_band_bottom_percent": {"Sr 4d": 35, "F 2p": 2, "B 2p": 2, "the rest": 61}, "shares_of_the_highest_filled_state_percent": {"F 2p": 100}, "shares_of_the_lowest_empty_state_percent": {"Sr 4d": 26, "F 2p": 1, "B 2p": 1, "the rest": 71}}, "ground_state": {"method": "r²SCAN", "program": "our DFT code", "energy_above_hull_meV_per_atom": 11, "magnetic_order": "none"}, "notes_on_the_results": {"notes": ["The rest of the states lies in shells that aren't named, such as most elements' outer s, or in no orbital, as between the atoms. At the conduction-band bottom it is so large that the named shells are a poor description. Most metals' empty p shells aren't projected on, so their neighbours' counts and shares take in part of that weight.", "The remaining notes are on the crystal's structure and ground state.", "The crystal lies 11 meV per atom above another structure of this formula, in space group Pbca."]}, "run_times": {"this_property": ["Our DFT code, r²SCAN single point with density of states, 2 runs (11 atoms, 6×6×6 k-mesh, 13×13×13 k-mesh for the density of states): 19 to 24 s each on 16 vCPUs.", "Of these, the runs added for the analysis of the shells (methods run: r²SCAN) used 6.4 vCPU-minutes.", "Of these, the runs added for the analysis of the band edges (methods run: r²SCAN) used 5.1 vCPU-minutes.", "A calculation may also rest on runs that weren't added for it."]}}